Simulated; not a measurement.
{"formula": "Ti2Mn4Ge3C3", "space_group": "C2/c", "property": "orbital make-up of the electronic states", "method": {"name": "r²SCAN, with Löwdin's projections of the states", "program": "our DFT code", "known_error": "In our tests on 61 crystals, our DFT code and VASP agreed within 0.05 eV on a centre and 1 point on a share nine times in ten, but another choice of orbitals often changes a share by 10 to 60% of itself, and typically moves a centre by 0.1 eV, or by 0.3 for an early metal's d and 0.7 for a metal's p."}, "notes": ["Our DFT code projects the states on free atoms' orbitals, made orthogonal by Löwdin's method, and our own script averages over energy, so counts and shares are approximate.", "A shell's centre is the mean energy of the middle 80% of its filled states, over all its element's atoms, and its marks are the means around their 10% and 90% points. Its count includes its share of the bonds, so a formally empty shell has one too.", "Energies are from the Fermi level, and states are counted down to −12 eV, or −17 for Ti 3d, Ge 4s, Ge 4p and C 2p. A shell may have gaps between its marks, so its centre is a mean and needn't be a level. Weight in a distant band can pull a mark far out, and the centre too.", "Densities of states are of both spins, and are converged to about 5%, except beside narrow peaks and in dips. Those at the Fermi level are averaged over about 0.1 eV, so beside a steep edge they take in its tail.", "The rest of the states lies in shells that aren't named, such as most elements' outer s, or in no orbital, as between the atoms. Most metals' empty p shells aren't projected on, so their neighbours' counts and shares take in part of that weight.", "The remaining notes are on the crystal's structure and ground state.", "r²SCAN can give a metal moments that are too large, or that the real one lacks, and can choose the wrong order."], "values": {"filled_shells": {"Ti 3d": {"electrons_per_atom": 2.9, "centre_eV": -2.99, "lower_mark_eV": null, "upper_mark_eV": -0.6}, "Mn 3d": {"electrons_per_atom": 5.6, "centre_eV": -2.96, "lower_mark_eV": -5.4, "upper_mark_eV": -0.9}, "Ge 4s": {"electrons_per_atom": 1.5, "centre_eV": -8.98, "lower_mark_eV": -11.7, "upper_mark_eV": -4.1}, "Ge 4p": {"electrons_per_atom": 2.9, "centre_eV": -3.83, "lower_mark_eV": null, "upper_mark_eV": -1.2}, "C 2p": {"electrons_per_atom": 3.5, "centre_eV": -4.24, "lower_mark_eV": -6.1, "upper_mark_eV": -1.6}}, "states_at_the_fermi_level_per_eV_per_atom": 0.28, "mean_states_per_eV_per_atom_in_ranges_from_the_fermi_level": {"−1.5 to 0 eV": 0.52, "−0.3 to 0 eV": 0.33, "0 to 0.3 eV": 0.3, "0 to 1.5 eV": 0.51}, "shares_at_the_fermi_level_percent": {"Mn 3d": 47, "Ti 3d": 27, "Ge 4p": 13, "C 2p": 6, "Ge 4s": 3, "the rest": 5}, "states_at_the_fermi_level_per_eV_per_atom_of_its_element": {"Ti 3d": 0.45, "Mn 3d": 0.39, "Ge 4s": 0.03, "Ge 4p": 0.14, "C 2p": 0.072}}, "structure": {"cell": {"a": 9.109, "b": 5.17, "c": 12.853, "beta": 103.81}, "sites": [["Ti", "8f", 0.0521, 0.0838, 0.9072], ["Mn", "8f", 0.1145, 0.4183, 0.0879], ["Mn", "8f", 0.2197, 0.4172, 0.4125], ["Ge", "4e", 0, 0.5587, 0.25], ["Ge", "8f", 0.1787, 0.0923, 0.2504], ["C", "4c", 0.25, 0.25, 0], ["C", "8f", 0.0827, 0.2488, 0.4998]], "relaxed_in": "r²SCAN", "starting_structure": "a calculated one from the Open Quantum Materials Database"}, "ground_state": {"method": "r²SCAN", "program": "our DFT code", "energy_above_hull_meV_per_atom": 102, "magnetic_order": "antiferromagnetic"}, "notes_on_the_results": {"notes": ["Part of Ti 3d lies far down, among the s bands, which pull its lower mark down to −7.9 eV, so that isn't given as a value.", "Part of Ge 4p lies far down, among the s bands, which pull its lower mark down to −8.6 eV, so that isn't given as a value.", "Within 1.5 eV of the Fermi level the density of states, per eV and atom and averaged over about 0.1 eV, is highest (0.77) at −1.40 eV. Within 1.5 eV of the Fermi level it is lowest (0.26) at +0.10 eV."]}, "run_times": {"this_property": ["Our DFT code, r²SCAN single point with density of states (24 atoms, 8×8×8 k-mesh, 15×15×15 k-mesh for the density of states, spin-polarised): 29 min on 16 vCPUs (Intel Xeon)."]}}